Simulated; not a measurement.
{"material": "amorphous SiO₂/largely crystalline HfO₂ with an oxide layer of 50% Pr and 50% W", "family": "dipole layers between amorphous silica and largely crystalline hafnia", "design": {"dopant": "Pr", "codopant": "W", "share": 50}, "added_cations_1e14_per_cm2": {"Pr": 3.63, "W": 3.63}, "method": "Learned potentials made this structure. NEP89 quenched the two films, and PET-MAD relaxed them, and then, with every mass set to 25 u, melted the middle of the stack at 5000 K, held it at 3200 K for 4.5 ps, cooled it to 1400 K in 9 ps and then to 100 K, and relaxed it. r²SCAN in our DFT code at 500 eV (PAW, Γ point, dipole correction) then relaxed it for up to 12 steps, towards 0.12 eV/Å. Atoms tagged 0 stayed where the potentials put them, and those tagged 2 moved as one body. The undoped stacks' and crystalline oxides' values were calculated beforehand in our DFT code, with the same PAW files. A threshold shift is the vacuum step of a blank, which is the same stack with a layer of HfO₂, less this stack's. The learned potential is poor for open 4f shells, so it melted La in place of Pr, and only the DFT relaxation tells the two apart. There Pr is trivalent, with its 4f electrons held in the core, so their levels are left out of the gap.", "check_against_measurements": "This method missed its check: for six elements, differences between mean shifts were 0.32 V off, where 0.25 was allowed and predicting no change gives 0.44. That supports a large change's direction, and not its size. The other quantities are unchecked. No measured shift was compared for Pr. No measured shift was compared for W.", "limits": "There is no silicon channel, gate metal or fixed charge, and the layer was put at the interface by hand. The potentials have no explicit long-range electrostatics. PET-MAD's energies favour large dipoles more than r²SCAN's do, so it probably exaggerates differences between layers. The slab's free faces can set its gap. The melt's height is fixed by an assumed volume for each oxide, which the added thickness mostly repeats.", "note": "This is one small glass. Its step scatters from glass to glass by 0.6 to 1.2 V, depending on the layer, so only the mean of many is a prediction. A state's shares are as our DFT code divides it among the atoms, and another division would give other shares.", "caution": "Some of these results are doubtful; see the notes after them.", "zero_of_the_shifts": "The blank only adds HfO₂ to HfO₂, which should shift nothing, yet its vacuum step lies 0.26 ± 0.05 V from that of the stack with no layer, for an unknown cause. So the zero of these shifts is unsure by about that much, and those from the blank were mostly more negative than the measured ones.", "threshold_shift_of_all_cells_V": {"mean": -0.408, "standard_error": 0.081, "cells": 127, "mean_from_the_stack_with_no_layer": -0.145}, "r2SCAN": {"vacuum_step_hafnia_less_silica_eV": -1.045, "slab_gap_eV": 2.853, "highest_filled_state_shares": {"O": 0.96, "Si": 0.0, "Hf": 0.04, "W": 0.0, "Pr": 0.0}, "lowest_empty_state_shares": {"O": 0.38, "Si": 0.02, "Hf": 0.01, "W": 0.57, "Pr": 0.01}, "threshold_shift_V": -0.448, "largest_force_left_eV_per_angstrom": 0.261, "dopants": {"Pr": {"effective_coordination_number": 5.07, "oxygen_bond_angstrom": 2.396, "share_of_its_oxygens_on_Si": 0.45, "share_of_its_oxygens_on_Hf": 0.3}, "W": {"effective_coordination_number": 4.68, "oxygen_bond_angstrom": 1.837, "share_of_its_oxygens_on_Si": 0.35, "share_of_its_oxygens_on_Hf": 0.35}}, "Si_O_Si_bridges": 39, "oxygens_on_one_Si": 18, "O_O_bonds": 0}, "HSE06_on_that_structure": {"vacuum_step_hafnia_less_silica_eV": -1.169, "slab_gap_eV": 3.973}, "structure_from_the_learned_potentials": {"cell_angstrom": [10.5, 10.5, 30.0], "elements": "O Si Si O O Si Si O O Si O O Si O O O O O Si O O O O O O O O O Si O O Si O O O Si Si O O O Si O O O Si O O Si O O Si Si Si O Si O O O O Si O O Si Si Si O Si Si O O O O Hf Hf O Hf Hf O O O Hf Hf O O O O O O O O O O Hf O O O Hf Hf Hf O O O O O O Hf O Hf O O O O O O O O O Hf Hf Hf O O O Hf O O O Hf O O Hf Hf Hf O O Hf O O Hf O O Hf O Hf O O O O O O O O O O O O W Pr O W W W O Pr Pr O O O Pr O", "tags": "10001011111010010011000010101010111011110000100001011100011010100010011012111211221212221212222112122111222112121122222121111112121121222211112211111111111111111111111111", "positions_angstrom": [[10.221, 10.491, 10.01], [2.773, 7.508, 6.053], [5.548, 6.995, 6.857], [3.584, 1.217, 7.798], [2.512, 2.017, 10.154], [3.217, 6.475, 8.563], [10.246, 5.031, 10.588], [2.148, 2.833, 12.803], [3.957, 10.351, 10.097], [4.554, 10.064, 11.568], [7.645, 2.608, 9.235], [2.497, 7.604, 7.653], [2.204, 3.22, 11.204], [8.548, 8.969, 5.895], [0.393, 4.509, 6.632], [0.806, 0.886, 12.22], [6.854, 7.806, 7.369], [10.115, 5.268, 8.995], [3.759, 1.323, 9.392], [8.973, 10.361, 18.738], [9.142, 8.653, 8.465], [6.147, 5.694, 6.096], [2.276, 0.732, 5.666], [8.913, 0.657, 7.432], [3.49, 4.207, 11.198], [10.33, 0.14, 5.288], [8.601, 0.468, 11.946], [8.212, 4.478, 7.339], [10.128, 10.429, 11.662], [4.796, 1.503, 5.516], [0.778, 3.802, 10.788], [2.027, 4.667, 6.585], [2.923, 6.724, 10.116], [3.21, 1.819, 14.898], [5.081, 2.149, 9.791], [0.05, 9.358, 8.886], [6.14, 3.284, 9.367], [4.65, 8.498, 11.936], [10.246, 9.016, 12.448], [3.397, 10.031, 16.501], [6.69, 4.342, 6.796], [7.545, 0.778, 5.172], [4.416, 7.71, 5.901], [2.776, 3.269, 6.176], [7.414, 10.158, 11.178], [5.593, 3.934, 7.938], [2.401, 5.958, 5.618], [9.656, 5.201, 7.447], [9.346, 6.672, 6.836], [9.143, 8.957, 16.143], [8.824, 0.057, 5.9], [4.977, 4.377, 11.841], [1.634, 7.374, 10.879], [1.008, 8.394, 9.801], [1.202, 10.078, 5.993], [2.55, 5.073, 8.074], [4.798, 6.534, 8.217], [0.482, 6.317, 11.262], [6.068, 4.377, 10.575], [6.364, 1.635, 5.929], [8.835, 4.96, 11.315], [6.475, 1.238, 7.511], [5.542, 2.115, 18.996], [3.366, 1.736, 6.283], [7.773, 1.135, 8.494], [0.888, 9.844, 7.584], [3.476, 5.193, 15.531], [8.456, 7.984, 7.161], [6.737, 3.186, 5.684], [5.441, 3.397, 13.01], [7.431, 0.03, 9.601], [1.851, 8.677, 5.4], [3.701, 1.762, 21.067], [4.572, 2.178, 24.402], [7.019, 2.326, 19.567], [0.996, 3.966, 20.389], [0.134, 0.783, 19.696], [2.821, 1.03, 24.826], [1.243, 7.864, 16.975], [8.886, 6.538, 14.303], [2.819, 10.096, 23.299], [6.324, 10.094, 23.297], [7.989, 4.007, 15.329], [4.572, 3.431, 22.821], [9.834, 4.74, 21.23], [6.324, 8.722, 24.767], [9.822, 8.721, 24.779], [8.083, 8.683, 22.816], [3.928, 8.585, 18.501], [2.819, 6.283, 24.828], [3.144, 10.253, 21.247], [4.572, 0.707, 23.012], [9.819, 4.841, 23.303], [8.071, 5.959, 23.008], [6.323, 1.03, 24.825], [2.786, 4.598, 21.206], [8.105, 3.737, 20.546], [4.571, 7.429, 24.399], [1.057, 7.63, 20.86], [1.063, 8.683, 22.816], [8.074, 3.433, 22.819], [4.776, 0.773, 19.65], [3.476, 6.485, 16.569], [6.309, 4.696, 21.202], [1.071, 0.71, 23.01], [2.818, 4.842, 23.306], [4.57, 5.956, 23.013], [4.526, 5.535, 20.551], [6.37, 9.761, 21.171], [6.323, 3.471, 24.774], [1.134, 6.132, 19.502], [8.074, 0.71, 23.007], [9.693, 10.321, 21.209], [7.208, 6.368, 16.671], [1.07, 3.432, 22.823], [2.817, 8.722, 24.767], [6.321, 6.281, 24.826], [8.074, 2.177, 24.401], [6.321, 4.843, 23.303], [4.563, 8.876, 20.523], [4.572, 8.682, 22.816], [9.841, 2.584, 19.936], [1.172, 9.234, 19.715], [4.449, 8.402, 16.355], [4.688, 4.195, 15.737], [5.018, 5.588, 18.669], [4.461, 3.158, 19.75], [8.073, 7.429, 24.399], [3.238, 7.297, 20.864], [9.817, 3.469, 24.777], [1.466, 5.847, 17.534], [6.792, 6.462, 18.759], [1.068, 7.43, 24.4], [9.587, 7.616, 20.817], [9.818, 6.277, 24.828], [9.822, 10.091, 23.301], [9.821, 1.026, 24.828], [1.069, 5.958, 23.012], [2.088, 9.379, 17.909], [6.291, 9.066, 16.694], [1.849, 1.986, 20.416], [8.244, 9.042, 20.593], [2.821, 3.472, 24.778], [1.07, 2.176, 24.405], [3.128, 8.332, 14.576], [7.619, 8.349, 18.725], [7.68, 0.806, 16.44], [5.406, 7.549, 14.44], [2.09, 4.495, 16.026], [8.071, 5.07, 19.097], [5.249, 2.116, 17.412], [3.524, 0.196, 12.687], [7.506, 8.567, 11.341], [2.224, 7.758, 12.359], [3.26, 5.738, 13.994], [5.13, 5.972, 12.284], [4.027, 7.33, 13.296], [7.542, 6.54, 12.138], [10.082, 5.59, 16.726], [8.549, 5.606, 15.791], [7.986, 9.748, 17.191], [2.214, 1.113, 13.561], [1.547, 3.95, 18.443], [5.951, 2.489, 15.079], [2.832, 2.418, 17.234], [1.19, 0.107, 14.627], [1.258, 0.728, 17.962], [6.004, 0.209, 11.832], [0.615, 8.319, 14.355], [5.874, 7.239, 20.446]]}, "structure_after_r2SCAN": {"cell_angstrom": [10.5, 10.5, 30.0], "elements": "O Si Si O O Si Si O O Si O O Si O O O O O Si O O O O O O O O O Si O O Si O O O Si Si O O O Si O O O Si O O Si O O Si Si Si O Si O O O O Si O O Si Si Si O Si Si O O O O Hf Hf O Hf Hf O O O Hf Hf O O O O O O O O O O Hf O O O Hf Hf Hf O O O O O O Hf O Hf O O O O O O O O O Hf Hf Hf O O O Hf O O O Hf O O Hf Hf Hf O O Hf O O Hf O O Hf O Hf O O O O O O O O O O O O W Pr O W W W O Pr Pr O O O Pr O", "tags": "10001011111010010011000010101010111011110000100001011100011010100010011012111211221212221212222112122111222112121122222121111112121121222211112211111111111111111111111111", "positions_angstrom": [[10.229, 10.535, 9.953], [2.773, 7.508, 6.053], [5.548, 6.995, 6.857], [3.584, 1.217, 7.798], [2.533, 1.948, 10.152], [3.217, 6.475, 8.563], [10.215, 4.975, 10.578], [2.192, 2.878, 12.743], [4.022, 10.288, 10.001], [4.55, 9.948, 11.491], [7.656, 2.61, 9.225], [2.497, 7.604, 7.653], [2.186, 3.202, 11.124], [8.548, 8.969, 5.895], [0.393, 4.509, 6.632], [0.79, 0.986, 12.121], [6.854, 7.806, 7.369], [10.115, 5.268, 8.995], [3.793, 1.286, 9.384], [8.659, 10.192, 18.563], [9.142, 8.653, 8.465], [6.147, 5.694, 6.096], [2.276, 0.732, 5.666], [8.913, 0.657, 7.432], [3.436, 4.227, 11.03], [10.33, 0.14, 5.288], [8.578, 0.513, 11.882], [8.212, 4.478, 7.339], [10.112, 10.505, 11.599], [4.796, 1.503, 5.516], [0.735, 3.725, 10.728], [2.027, 4.667, 6.585], [2.898, 6.731, 10.106], [3.389, 1.732, 14.688], [5.097, 2.138, 9.789], [0.05, 9.358, 8.886], [6.149, 3.274, 9.356], [4.628, 8.376, 11.827], [10.274, 9.115, 12.377], [3.067, 9.981, 16.507], [6.69, 4.342, 6.796], [7.545, 0.778, 5.172], [4.416, 7.71, 5.901], [2.776, 3.269, 6.176], [7.414, 10.13, 11.154], [5.593, 3.934, 7.938], [2.401, 5.958, 5.618], [9.656, 5.201, 7.447], [9.346, 6.672, 6.836], [8.958, 8.929, 15.909], [8.824, 0.057, 5.9], [4.896, 4.325, 11.749], [1.578, 7.338, 10.852], [0.964, 8.368, 9.788], [1.202, 10.078, 5.993], [2.55, 5.073, 8.074], [4.798, 6.534, 8.217], [0.473, 6.247, 11.248], [6.047, 4.411, 10.525], [6.364, 1.635, 5.929], [8.793, 4.875, 11.256], [6.475, 1.238, 7.511], [5.236, 2.07, 18.717], [3.366, 1.736, 6.283], [7.773, 1.135, 8.494], [0.888, 9.844, 7.584], [3.553, 5.117, 15.383], [8.456, 7.984, 7.161], [6.737, 3.186, 5.684], [5.295, 3.212, 12.791], [7.406, 0.027, 9.58], [1.851, 8.677, 5.4], [3.448, 1.54, 20.814], [4.303, 1.927, 24.139], [6.744, 2.218, 19.223], [0.745, 3.727, 20.063], [-0.138, 0.561, 19.539], [2.552, 0.778, 24.563], [1.032, 7.639, 16.772], [8.698, 6.498, 13.994], [2.55, 9.844, 23.036], [6.055, 9.843, 23.034], [7.895, 3.905, 14.945], [4.303, 3.18, 22.557], [9.613, 4.536, 20.96], [6.055, 8.47, 24.504], [9.553, 8.469, 24.515], [7.814, 8.432, 22.553], [3.689, 8.365, 18.327], [2.55, 6.031, 24.564], [2.928, 10.034, 20.961], [4.303, 0.455, 22.748], [9.55, 4.589, 23.04], [7.802, 5.708, 22.744], [6.054, 0.778, 24.562], [2.492, 4.366, 20.947], [7.858, 3.546, 20.284], [4.302, 7.177, 24.136], [0.743, 7.254, 20.658], [0.794, 8.431, 22.553], [7.805, 3.182, 22.556], [4.482, 0.7, 19.302], [3.314, 6.396, 16.405], [6.075, 4.463, 20.96], [0.802, 0.458, 22.747], [2.549, 4.59, 23.042], [4.301, 5.705, 22.75], [4.29, 5.243, 20.27], [6.086, 9.54, 20.906], [6.054, 3.219, 24.51], [0.935, 5.855, 19.19], [7.805, 0.458, 22.744], [9.388, 10.067, 20.978], [7.2, 6.228, 16.432], [0.801, 3.18, 22.56], [2.548, 8.47, 24.504], [6.052, 6.03, 24.563], [7.805, 1.925, 24.138], [6.052, 4.591, 23.039], [4.296, 8.557, 20.328], [4.304, 8.43, 22.553], [9.562, 2.352, 19.719], [0.887, 8.93, 19.617], [4.189, 8.368, 16.241], [5.003, 4.501, 15.356], [4.811, 5.351, 18.392], [4.215, 3.059, 19.597], [7.804, 7.177, 24.135], [2.978, 7.012, 20.637], [9.548, 3.217, 24.514], [1.364, 5.534, 17.243], [6.571, 6.246, 18.457], [0.799, 7.178, 24.137], [9.298, 7.359, 20.562], [9.549, 6.026, 24.565], [9.553, 9.839, 23.038], [9.552, 0.774, 24.565], [0.8, 5.706, 22.749], [1.783, 9.089, 17.844], [6.042, 9.02, 16.505], [1.6, 1.748, 20.135], [7.949, 8.795, 20.329], [2.552, 3.22, 24.515], [0.802, 1.924, 24.142], [2.966, 8.353, 14.486], [7.373, 8.151, 18.448], [7.447, 0.727, 16.274], [5.194, 7.512, 14.406], [2.328, 4.179, 15.913], [7.861, 4.895, 18.862], [4.878, 2.165, 17.148], [3.439, 0.074, 12.534], [7.583, 8.554, 11.28], [2.144, 7.774, 12.317], [3.083, 5.713, 13.89], [5.057, 5.888, 12.279], [3.88, 7.277, 13.215], [7.382, 6.459, 11.917], [10.069, 5.346, 16.264], [8.467, 5.482, 15.446], [7.751, 9.647, 16.978], [2.236, 1.132, 13.402], [1.219, 3.635, 18.103], [5.846, 2.493, 14.929], [2.502, 1.925, 16.921], [1.165, 0.304, 14.577], [0.866, 0.385, 17.785], [5.983, 0.104, 11.82], [0.506, 8.459, 14.355], [5.656, 6.982, 20.175]]}, "notes_on_the_results": {"known_limit": "Where our DFT code holds a lanthanide's 4f shell in the core, it uses pslibrary's PAW files with an added f projector. That projector was set by agreement with VASP, so a repeat in VASP isn't wholly independent. "}, "run_times": ["melt and quench of 2 cells with the learned potential PET-MAD, 64 runs (170 atoms): 2,576 to 5,684 s each on 4 vCPUs (AMD EPYC, Intel Xeon).", "r²SCAN relaxation in our DFT code, 128 runs (170 atoms): 158 to 1,750 s each on 16 vCPUs (AMD EPYC, Intel Xeon).", "HSE06 single point in our DFT code, 4 runs (170 atoms): 580 to 999 s each on 16 vCPUs (AMD EPYC, Intel Xeon)."]}